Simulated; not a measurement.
{"film": "organosilicate glass (SiCOH) with CH₂ as a quarter of its bridges", "gas": "HBr", "bond": "Si–O", "reaction": "Si–O + HBr → Si–Br + H–O", "method": "Plane-wave PAW DFT in VASP 6.6.1, at Γ, in fixed periodic cells with one molecule and no spin. The learned potential PET-MAD, with D3(BJ), proposed paths from each bond's roomiest sides, chose the bonds that DFT repeats, and chose the optimiser's steps. r²SCAN+rVV10 converged every minimum and saddle on its own forces at 400 eV, and relaxed down both sides of each saddle. Vibrations, and the energies that an outcome or a doubt quotes, are also at those settings. The other energies are single points at those structures, at 600 eV and with harder PAW datasets for most non-metals, in r²SCAN+rVV10, r²SCAN, rev-vdW-DF2 and PBE0-D3(BJ), of which the last three may prefer other structures. The top and the products were also tried as a triplet and with opposed spins, in r²SCAN+rVV10.", "cells": "The film is modelled by 5 periodic cells, with no surface, which were chosen from 12 for a low energy and a wide gap. Each was built from chosen groups, with no dangling bond, by Wooten, Winer and Weaire's bond switching on our own rough springs, at a chosen 1.75 g/cm³, so its chemistry is assumed, and a deposited film has more defects. The learned potential PET-MAD-S 1.6 then relaxed each, with or without a brief anneal, and kept whichever of 50 or more local disturbances lowered it, and r²SCAN+rVV10 relaxed it to zero stress. This record uses 3 of them, with their atoms relaxed again in VASP.", "atoms_in_a_cell": {"Si": 32, "C": 16, "O": 48, "H": 32}, "check_against_measurements": "These reactions missed our check against the literature, which is thin, and covers only H₂O and H₂ at Si–O, Ge–O, Si–Si and Si–N. With zero-point energies, r²SCAN+rVV10's lowest energies of reaction were 0.5 to 1.6 eV under four measured enthalpies, in silica, a sodium silicate and amorphous silicon, with one sign right. That mean error of 1.1 eV, or 530% of their size, misses both our first mark of 35% and the looser 0.3 eV that replaced it. Looking afterwards, we found each measured value between our lowest and typical ones, so these quickly made cells' most strained bonds are probably weaker than those that such measurements see. Only two of three measured orders were right, as H₂ came out harder to free from silicon than from its nitride. Two barriers met their mark of 25% on average, which says little: H₂'s release from silicon was 36% too high, and SiO₂'s typical barrier for H₂O matched a value that a model only extrapolates from the growth of cracks.", "known_errors": "In 14 such reactions of small molecules, all four functionals put the top too low against CCSD(T), by 0.16 to 0.23 eV on average (12 to 18%). So their agreement doesn't bound the error, and a rate may be 10³ to 10⁴ times too high at 25 °C, though tunnelling would raise the true one. Their energies of reaction were 0.03 to 0.05 eV off (4 to 8%). At 26 bonds in films, none of them a sulphide or selenide, our second DFT code agreed in r²SCAN+rVV10 to about 0.01 eV (1 to 2%). So did a 2×2×2 mesh, but for In₂O₃ and silicon's Si–Si, where it was 0.05 to 0.08 eV higher (3 to 13%). The search can miss the molecule's lowest pose near a bond, which leaves a barrier too low. The rest is by the learned potential. In a cell twice as wide, tops moved by 0.05 eV on average (3%) and products by 0.08 eV (13%), mostly down. The choice of random bonds leaves a typical value unsure by about 0.2 eV (11% of a top, and 27% of an energy of reaction), and a lowest value depends on these cells' few most strained bonds. In eight cases of silicon's compounds with no metal, a search with twice the effort moved no lowest or median top or energy of reaction by over 0.07 eV (7% of their mean size).", "definitions": "The molecule H–Y splits across one of the film's bonds M–X, to give M–Y and X–H. Here M is Si, X is O, and Y is the molecule's Br. Energies over the free gas include the strain of making room in a cell of fixed volume, which a surface would spare, and which can outweigh the bonds' own energies in a dense film or for a large molecule. The molecule reacts alone, inside the film. A second molecule, a surface, a charge or a radical can lower the barrier greatly. Other reactions, as where H goes to an atom that isn't bonded to M, weren't searched, and may be easier or end lower. These products too may lie lower once they have moved further apart. The top is the path's highest saddle, and the barrier counts from the lowest minimum found before it, which is usually the intact molecule near the bond or bound to M. Its way through the film to that minimum isn't included, and may be the slower step. The potential also proposed other forms of the molecule and of the products near the path's two ends, and the ways between those and the path weren't followed. The energy of reaction is that of the products' lowest form found. Where the film relaxed lower once the gas was taken away, energies count from that. Rates are for one bond, by harmonic transition-state theory, with no tunnelling or back reaction. Only the molecule, M, X and X's own H vibrate, none more softly than 60 cm⁻¹. A prefactor goes with the barrier as given, and so holds the zero-point term. The rate at 1 bar is the rate once there times the chance that a molecule is there, in equilibrium with an ideal gas, and free energies have each gas at 1 bar. The film needn't last at these temperatures.", "search": "The cells have 288 such bonds. The potential searched 24 at random, and 24 more whose tops or products were their cell's lowest in a quicker look at the rest. At the random ones it found a saddle at 22 and products that didn't last at 2. Those counts aren't DFT's. At each bond with a barrier the potential then tried eight more poses of the intact molecule, and any in which the film had moved far or settled was passed over. DFT relaxed the lowest if it looked likely to add at least 0.08 eV and a tenth to the barrier, beyond any lasting change of the film at the path's start. ", "summary_eV": {"the lowest top over the free gas": {"r²SCAN+rVV10": 0.8, "r²SCAN": 1.12, "rev-vdW-DF2": 0.75, "PBE0-D3(BJ)": 0.79, "note": "M and X stay bonded."}, "the barrier at the bond with the lowest top": {"r²SCAN+rVV10": 1.26, "r²SCAN": 1.33, "rev-vdW-DF2": 1.21, "PBE0-D3(BJ)": 1.31, "note": "M and X stay bonded."}, "the lowest energy of reaction": {"r²SCAN+rVV10": -0.02, "r²SCAN": 0.26, "rev-vdW-DF2": -0.02, "PBE0-D3(BJ)": -0.07}, "a typical top over the free gas": {"r²SCAN+rVV10": 1.5, "r²SCAN": 1.82, "rev-vdW-DF2": 1.52, "PBE0-D3(BJ)": 1.48, "note": "It's over 3 bonds. M and X stay bonded at 3 of them."}, "a typical barrier": {"r²SCAN+rVV10": 1.67, "r²SCAN": 1.71, "rev-vdW-DF2": 1.66, "PBE0-D3(BJ)": 1.69, "note": "It's over 3 bonds. M and X stay bonded at 3 of them."}, "a typical energy of reaction": {"r²SCAN+rVV10": 1.07, "r²SCAN": 1.39, "rev-vdW-DF2": 1.05, "PBE0-D3(BJ)": 1.03, "note": "It's over 3 bonds. M and X stay bonded at 3 of them."}}, "methods_agree_on": {"the sign of the lowest energy of reaction": false, "the sign of a typical energy of reaction": true, "the order of the bonds' tops": true, "the order of their energies of reaction": true}, "bonds": [{"cell": 1, "atoms_M_and_X": [32, 54], "chosen_for": "being typical", "outcome": "The path has one saddle. The barrier counts from another minimum of the molecule's, which lies 0.18 eV under the path's start. The products' lowest form is 0.08 eV under the path's own end. M and X stay bonded in the products.", "over_the_free_gas_and_the_bare_film_eV": {"before the top": {"r²SCAN+rVV10": 0.33, "r²SCAN": 0.65, "rev-vdW-DF2": 0.4, "PBE0-D3(BJ)": 0.3}, "top": {"r²SCAN+rVV10": 1.4, "r²SCAN": 1.72, "rev-vdW-DF2": 1.37, "PBE0-D3(BJ)": 1.34}, "products": {"r²SCAN+rVV10": 1.18, "r²SCAN": 1.51, "rev-vdW-DF2": 1.09, "PBE0-D3(BJ)": 1.13}}, "barrier_eV": {"r²SCAN+rVV10": 1.07, "r²SCAN": 1.07, "rev-vdW-DF2": 0.97, "PBE0-D3(BJ)": 1.04}, "r²SCAN+rVV10": {"zero-point_energies_to_add_eV": {"before the top": 0.07, "top": 0.14, "products": 0.14}, "top's_imaginary_wavenumber_with_the_rest_of_the_film_held_per_cm": 50, "bare_film": {"M's_neighbours_Å": "O 1.60, O 1.62, O 1.62, O 1.63", "X's_neighbours_Å": "Si 1.62, Si 1.63", "angles_at_X_from_M_degrees": [136], "distances_Å": {"M–X": 1.62}, "Bader_charges": {"M": 3.26, "X": -1.64}, "gap_at_Γ_eV": {"r²SCAN+rVV10": 5.5, "PBE0-D3(BJ)": 7.17}}, "before the top": {"distances_Å": {"M–X": 1.61, "M–Y": 3.63, "Y–H": 1.46, "X–H": 2.57}, "Bader_charges": {"M": 3.26, "X": -1.64, "Y": -0.28, "H": 0.26}, "Y's_neighbours_Å": "H 1.46", "gap_at_Γ_eV": {"r²SCAN+rVV10": 5.57, "PBE0-D3(BJ)": 7.22}}, "top": {"distances_Å": {"M–X": 1.81, "M–Y": 2.71, "Y–H": 2.44, "X–H": 0.98}, "Bader_charges": {"M": 3.17, "X": -1.52, "Y": -0.68, "H": 0.66}, "gap_at_Γ_eV": {"r²SCAN+rVV10": 4.78, "PBE0-D3(BJ)": 6.37}}, "products": {"distances_Å": {"M–X": 2.0, "M–Y": 2.32, "Y–H": 3.61, "X–H": 0.98}, "Bader_charges": {"M": 3.14, "X": -1.52, "Y": -0.68, "H": 0.69}, "Y's_neighbours_Å": "Si 2.32", "gap_at_Γ_eV": {"r²SCAN+rVV10": 5.08, "PBE0-D3(BJ)": 6.75}}, "atoms_about_M_at_the_top_Å": "Si(M) 0.00 0.00 0.00; O -0.62 0.76 1.28; O -0.61 -1.48 -0.29; O 1.53 -0.40 0.37; O(X) -1.12 0.70 -1.25; H(H) -1.08 1.68 -1.16; Br(Y) 1.32 2.10 -1.09; Si 2.38 0.16 1.67; Si -0.04 2.08 2.09; Si -1.27 0.33 -2.93; H 1.15 0.05 -3.16; O -2.01 -1.10 -2.85; C 0.33 0.35 -3.83; H 0.04 3.90 0.43; Si -2.38 3.52 0.64; O -2.26 1.50 -3.41; O -2.53 3.57 -0.98; H -0.14 3.64 -2.98; H 3.28 3.60 -0.28", "rates": {"25 °C": {"log10_prefactor_per_s": 11.4, "log10_rate_once_there_per_s": -6.7, "log10_rate_at_1_bar_per_s": -21.1, "its_range_over_the_methods": [-26.5, -20.2], "free_energy_of_reaction_eV": 1.78}, "400 °C": {"log10_prefactor_per_s": 12.2, "log10_rate_once_there_per_s": 4.2, "log10_rate_at_1_bar_per_s": -6.6, "its_range_over_the_methods": [-9.0, -6.2], "free_energy_of_reaction_eV": 2.38}, "900 °C": {"log10_prefactor_per_s": 12.4, "log10_rate_once_there_per_s": 7.8, "log10_rate_at_1_bar_per_s": -1.6, "its_range_over_the_methods": [-3.0, -1.4], "free_energy_of_reaction_eV": 3.14}}}}, {"cell": 2, "atoms_M_and_X": [2, 61], "chosen_for": "low products", "outcome": "The path has 2 saddles. The barrier counts from another minimum of the molecule's, which lies 0.08 eV under the path's start. With the rest of the film held, the reacting atoms have no unstable vibration at the top, so their softest stands in for it, and any rate is rougher. The products' lowest form is 0.12 eV under the path's own end.", "over_the_free_gas_and_the_bare_film_eV": {"before the top": {"r²SCAN+rVV10": -0.46, "r²SCAN": -0.16, "rev-vdW-DF2": -0.43, "PBE0-D3(BJ)": -0.5}, "top": {"r²SCAN+rVV10": 1.46, "r²SCAN": 1.8, "rev-vdW-DF2": 1.4, "PBE0-D3(BJ)": 1.43}, "products": {"r²SCAN+rVV10": -0.02, "r²SCAN": 0.26, "rev-vdW-DF2": -0.02, "PBE0-D3(BJ)": -0.07}}, "barrier_eV": {"r²SCAN+rVV10": 1.92, "r²SCAN": 1.96, "rev-vdW-DF2": 1.84, "PBE0-D3(BJ)": 1.93}, "r²SCAN+rVV10": {"zero-point_energies_to_add_eV": {"before the top": 0.05, "top": 0.13, "products": 0.14}, "each_step's_start,_saddle_and_end_over_the_path's_start,_at_the_search's_settings,_eV": [[0.0, 1.72, 1.5], [1.5, 1.84, 0.48]], "bare_film": {"M's_neighbours_Å": "O 1.59, O 1.61, O 1.62, O 1.63", "X's_neighbours_Å": "Si 1.62, Si 1.63", "angles_at_X_from_M_degrees": [131], "distances_Å": {"M–X": 1.62}, "Bader_charges": {"M": 3.27, "X": -1.64}, "gap_at_Γ_eV": {"r²SCAN+rVV10": 5.43, "PBE0-D3(BJ)": 7.13}}, "before the top": {"distances_Å": {"M–X": 1.62, "M–Y": 5.07, "Y–H": 1.44, "X–H": 5.99}, "Bader_charges": {"M": 3.27, "X": -1.64, "Y": -0.18, "H": 0.19}, "Y's_neighbours_Å": "H 1.44", "gap_at_Γ_eV": {"r²SCAN+rVV10": 5.47, "PBE0-D3(BJ)": 7.2}}, "top": {"distances_Å": {"M–X": 1.77, "M–Y": 2.62, "Y–H": 3.28, "X–H": 1.0}, "Bader_charges": {"M": 3.17, "X": -1.55, "Y": -0.69, "H": 0.68}, "gap_at_Γ_eV": {"r²SCAN+rVV10": 4.25, "PBE0-D3(BJ)": 5.89}}, "products": {"distances_Å": {"M–X": 2.92, "M–Y": 2.2, "Y–H": 5.32, "X–H": 0.97}, "Bader_charges": {"M": 3.16, "X": -1.49, "Y": -0.71, "H": 0.66}, "Y's_neighbours_Å": "Si 2.20", "gap_at_Γ_eV": {"r²SCAN+rVV10": 5.41, "PBE0-D3(BJ)": 7.13}}, "atoms_about_M_at_the_top_Å": "Si(M) 0.00 0.00 0.00; O 1.49 -0.01 -0.65; O -1.15 -0.53 1.04; O -0.70 -0.65 -1.36; O(X) -0.41 1.70 -0.28; H(H) -0.94 2.16 0.44; Br(Y) 1.16 0.47 2.29; Si 0.69 2.91 -0.91; O 1.90 2.88 0.15; H 3.29 0.97 1.19; O -1.88 1.31 2.95; O -1.43 3.41 1.48; O -0.21 4.23 -0.64; Si -1.99 2.91 2.94; H 1.88 -1.35 4.24; Si -0.63 4.74 0.87", "rates": {"25 °C": {"log10_prefactor_per_s": 10.3, "log10_rate_once_there_per_s": -22.2, "log10_rate_at_1_bar_per_s": -22.6, "its_range_over_the_methods": [-28.0, -21.4], "free_energy_of_reaction_eV": 0.57}, "400 °C": {"log10_prefactor_per_s": 10.9, "log10_rate_once_there_per_s": -3.5, "log10_rate_at_1_bar_per_s": -7.3, "its_range_over_the_methods": [-9.9, -6.9], "free_energy_of_reaction_eV": 1.13}, "900 °C": {"log10_prefactor_per_s": 11.1, "log10_rate_once_there_per_s": 2.8, "log10_rate_at_1_bar_per_s": -2.2, "its_range_over_the_methods": [-3.6, -1.9], "free_energy_of_reaction_eV": 1.85}}}}, {"cell": 2, "atoms_M_and_X": [18, 84], "chosen_for": "being typical", "outcome": "The path has one saddle. M and X stay bonded in the products.", "over_the_free_gas_and_the_bare_film_eV": {"before the top": {"r²SCAN+rVV10": -0.39, "r²SCAN": -0.11, "rev-vdW-DF2": -0.36, "PBE0-D3(BJ)": -0.43}, "top": {"r²SCAN+rVV10": 1.63, "r²SCAN": 1.95, "rev-vdW-DF2": 1.67, "PBE0-D3(BJ)": 1.64}, "products": {"r²SCAN+rVV10": 1.17, "r²SCAN": 1.49, "rev-vdW-DF2": 1.19, "PBE0-D3(BJ)": 1.14}}, "barrier_eV": {"r²SCAN+rVV10": 2.02, "r²SCAN": 2.06, "rev-vdW-DF2": 2.04, "PBE0-D3(BJ)": 2.07}, "r²SCAN+rVV10": {"zero-point_energies_to_add_eV": {"before the top": 0.05, "top": 0.13, "products": 0.14}, "top's_imaginary_wavenumber_with_the_rest_of_the_film_held_per_cm": 513, "bare_film": {"M's_neighbours_Å": "O 1.60, O 1.61, O 1.61, O 1.63", "X's_neighbours_Å": "Si 1.60, Si 1.60", "angles_at_X_from_M_degrees": [158], "distances_Å": {"M–X": 1.6}, "Bader_charges": {"M": 3.27, "X": -1.64}, "gap_at_Γ_eV": {"r²SCAN+rVV10": 5.43, "PBE0-D3(BJ)": 7.13}}, "before the top": {"distances_Å": {"M–X": 1.6, "M–Y": 4.47, "Y–H": 1.43, "X–H": 3.88}, "Bader_charges": {"M": 3.27, "X": -1.64, "Y": -0.15, "H": 0.17}, "Y's_neighbours_Å": "H 1.43", "gap_at_Γ_eV": {"r²SCAN+rVV10": 5.41, "PBE0-D3(BJ)": 7.13}}, "top": {"distances_Å": {"M–X": 1.75, "M–Y": 3.25, "Y–H": 2.78, "X–H": 0.99}, "Bader_charges": {"M": 3.25, "X": -1.55, "Y": -0.77, "H": 0.68}, "gap_at_Γ_eV": {"r²SCAN+rVV10": 3.61, "PBE0-D3(BJ)": 5.18}}, "products": {"distances_Å": {"M–X": 1.8, "M–Y": 2.5, "Y–H": 3.86, "X–H": 0.98}, "Bader_charges": {"M": 3.19, "X": -1.53, "Y": -0.7, "H": 0.67}, "Y's_neighbours_Å": "Si 2.50", "gap_at_Γ_eV": {"r²SCAN+rVV10": 4.79, "PBE0-D3(BJ)": 6.43}}, "atoms_about_M_at_the_top_Å": "Si(M) 0.00 0.00 0.00; O 0.32 -0.87 -1.31; O 0.83 1.35 0.23; O -1.57 0.30 0.07; O(X) 0.09 -1.26 1.21; H(H) 0.43 -2.02 0.67; Si 1.28 2.62 -0.71; Si 0.23 -2.42 -1.81; Br(Y) 3.03 -1.07 0.47; Si 0.47 -1.81 2.79; O -0.47 -3.30 -0.60; O 1.31 -0.72 3.52; O 1.21 -3.16 2.36; O -0.89 -2.15 3.57; O -1.71 -3.67 1.69; Si -1.29 -4.41 0.30; H 5.30 -0.37 1.53; H 4.62 -2.99 -0.87", "rates": {"25 °C": {"log10_prefactor_per_s": 11.0, "log10_rate_once_there_per_s": -23.1, "log10_rate_at_1_bar_per_s": -24.3, "its_range_over_the_methods": [-29.7, -24.3], "free_energy_of_reaction_eV": 1.76}, "400 °C": {"log10_prefactor_per_s": 11.7, "log10_rate_once_there_per_s": -3.4, "log10_rate_at_1_bar_per_s": -7.7, "its_range_over_the_methods": [-10.1, -7.7], "free_energy_of_reaction_eV": 2.34}, "900 °C": {"log10_prefactor_per_s": 11.9, "log10_rate_once_there_per_s": 3.3, "log10_rate_at_1_bar_per_s": -1.9, "its_range_over_the_methods": [-3.3, -1.9], "free_energy_of_reaction_eV": 3.07}}}}, {"cell": 3, "atoms_M_and_X": [10, 53], "chosen_for": "a low top", "outcome": "The path has one saddle. The barrier counts from another minimum of the molecule's, which lies 0.02 eV under the path's start. With the rest of the film held, the reacting atoms have no unstable vibration at the top, so their softest stands in for it, and any rate is rougher.", "over_the_free_gas_and_the_bare_film_eV": {"before the top": {"r²SCAN+rVV10": -0.12, "r²SCAN": 0.17, "rev-vdW-DF2": -0.06, "PBE0-D3(BJ)": -0.15}, "top": {"r²SCAN+rVV10": 0.95, "r²SCAN": 1.24, "rev-vdW-DF2": 0.82, "PBE0-D3(BJ)": 0.93}, "products": {"r²SCAN+rVV10": 0.36, "r²SCAN": 0.64, "rev-vdW-DF2": 0.34, "PBE0-D3(BJ)": 0.31}}, "barrier_eV": {"r²SCAN+rVV10": 1.07, "r²SCAN": 1.07, "rev-vdW-DF2": 0.88, "PBE0-D3(BJ)": 1.08}, "r²SCAN+rVV10": {"zero-point_energies_to_add_eV": {"before the top": 0.05, "top": 0.12, "products": 0.13}, "bare_film": {"M's_neighbours_Å": "O 1.63, O 1.63, O 1.64, C 1.86", "X's_neighbours_Å": "Si 1.62, Si 1.64", "angles_at_X_from_M_degrees": [135], "distances_Å": {"M–X": 1.64}, "Bader_charges": {"M": 3.15, "X": -1.64}, "gap_at_Γ_eV": {"r²SCAN+rVV10": 5.35, "PBE0-D3(BJ)": 7.01}}, "before the top": {"distances_Å": {"M–X": 1.63, "M–Y": 4.09, "Y–H": 1.44, "X–H": 3.32}, "Bader_charges": {"M": 3.15, "X": -1.64, "Y": -0.2, "H": 0.21}, "Y's_neighbours_Å": "H 1.44", "gap_at_Γ_eV": {"r²SCAN+rVV10": 5.34, "PBE0-D3(BJ)": 7.02}}, "top": {"distances_Å": {"M–X": 2.3, "M–Y": 2.48, "Y–H": 2.19, "X–H": 0.98}, "Bader_charges": {"M": 2.94, "X": -1.48, "Y": -0.66, "H": 0.66}, "gap_at_Γ_eV": {"r²SCAN+rVV10": 5.04, "PBE0-D3(BJ)": 6.71}}, "products": {"distances_Å": {"M–X": 4.08, "M–Y": 2.25, "Y–H": 2.41, "X–H": 0.96}, "Bader_charges": {"M": 3.01, "X": -1.47, "Y": -0.7, "H": 0.65}, "Y's_neighbours_Å": "Si 2.25", "gap_at_Γ_eV": {"r²SCAN+rVV10": 5.34, "PBE0-D3(BJ)": 7.02}}, "atoms_about_M_at_the_top_Å": "Si(M) 0.00 0.00 0.00; O 0.08 1.52 -0.56; O 0.42 -0.93 -1.29; C -1.60 -0.85 0.45; O(X) 2.20 -0.43 0.52; H -2.32 -0.68 -0.37; Br(Y) 0.31 0.52 2.41; H -2.05 -0.47 1.37; H(H) 2.09 -0.36 1.49; Si 3.68 0.05 -0.02; O 3.41 0.81 -1.40; H 2.58 -3.20 1.98; O 4.34 0.98 1.13; O 4.63 -1.22 -0.26", "rates": {"25 °C": {"log10_prefactor_per_s": 10.9, "log10_rate_once_there_per_s": -7.1, "log10_rate_at_1_bar_per_s": -13.1, "its_range_over_the_methods": [-18.0, -10.9], "free_energy_of_reaction_eV": 0.92}, "400 °C": {"log10_prefactor_per_s": 11.6, "log10_rate_once_there_per_s": 3.6, "log10_rate_at_1_bar_per_s": -3.0, "its_range_over_the_methods": [-5.2, -2.0], "free_energy_of_reaction_eV": 1.46}, "900 °C": {"log10_prefactor_per_s": 11.8, "log10_rate_once_there_per_s": 7.2, "log10_rate_at_1_bar_per_s": 0.6, "its_range_over_the_methods": [-0.7, 1.1], "free_energy_of_reaction_eV": 2.14}}}}, {"cell": 3, "atoms_M_and_X": [20, 85], "chosen_for": "a low top", "outcome": "The path has one saddle. The barrier counts from another minimum of the molecule's, which lies 0.20 eV under the path's start. With the rest of the film held, the reacting atoms have no unstable vibration at the top, so their softest stands in for it, and any rate is rougher. M and X stay bonded in the products.", "over_the_free_gas_and_the_bare_film_eV": {"before the top": {"r²SCAN+rVV10": -0.46, "r²SCAN": -0.21, "rev-vdW-DF2": -0.47, "PBE0-D3(BJ)": -0.52}, "top": {"r²SCAN+rVV10": 0.8, "r²SCAN": 1.12, "rev-vdW-DF2": 0.75, "PBE0-D3(BJ)": 0.79}, "products": {"r²SCAN+rVV10": 0.55, "r²SCAN": 0.87, "rev-vdW-DF2": 0.48, "PBE0-D3(BJ)": 0.51}}, "barrier_eV": {"r²SCAN+rVV10": 1.26, "r²SCAN": 1.33, "rev-vdW-DF2": 1.21, "PBE0-D3(BJ)": 1.31}, "r²SCAN+rVV10": {"zero-point_energies_to_add_eV": {"before the top": 0.05, "top": 0.11, "products": 0.14}, "bare_film": {"M's_neighbours_Å": "O 1.63, O 1.63, O 1.64, C 1.83", "X's_neighbours_Å": "Si 1.63, Si 1.66", "angles_at_X_from_M_degrees": [130], "distances_Å": {"M–X": 1.63}, "Bader_charges": {"M": 3.15, "X": -1.63}, "gap_at_Γ_eV": {"r²SCAN+rVV10": 5.35, "PBE0-D3(BJ)": 7.01}}, "before the top": {"distances_Å": {"M–X": 1.63, "M–Y": 5.73, "Y–H": 1.45, "X–H": 4.92}, "Bader_charges": {"M": 3.15, "X": -1.63, "Y": -0.24, "H": 0.24}, "Y's_neighbours_Å": "H 1.45", "gap_at_Γ_eV": {"r²SCAN+rVV10": 5.32, "PBE0-D3(BJ)": 7.03}}, "top": {"distances_Å": {"M–X": 1.86, "M–Y": 2.69, "Y–H": 2.03, "X–H": 1.0}, "Bader_charges": {"M": 3.04, "X": -1.54, "Y": -0.66, "H": 0.64}, "gap_at_Γ_eV": {"r²SCAN+rVV10": 4.86, "PBE0-D3(BJ)": 6.42}}, "products": {"distances_Å": {"M–X": 1.98, "M–Y": 2.38, "Y–H": 2.82, "X–H": 1.0}, "Bader_charges": {"M": 3.02, "X": -1.54, "Y": -0.68, "H": 0.68}, "Y's_neighbours_Å": "Si 2.38", "gap_at_Γ_eV": {"r²SCAN+rVV10": 4.74, "PBE0-D3(BJ)": 6.36}}, "atoms_about_M_at_the_top_Å": "Si(M) 0.00 0.00 0.00; O -0.33 -1.00 -1.25; O 1.61 0.24 -0.34; C -0.25 -0.95 1.56; O(X) -0.09 1.75 0.63; H(H) -0.90 2.09 0.14; H 0.20 -1.93 1.39; H -1.32 -1.11 1.73; Br(Y) -2.41 0.99 -0.67; H 1.19 0.44 -2.62; Si 0.16 2.61 2.11; C -0.36 1.42 3.42; O 0.24 3.51 -1.42; H 2.18 3.30 1.01; C 1.93 3.09 2.06; O -0.82 3.89 1.99; O -1.99 4.38 -0.32; H -4.17 -0.09 -2.69", "rates": {"25 °C": {"log10_prefactor_per_s": 10.9, "log10_rate_once_there_per_s": -10.4, "log10_rate_at_1_bar_per_s": -10.7, "its_range_over_the_methods": [-15.8, -9.9], "free_energy_of_reaction_eV": 1.14}, "400 °C": {"log10_prefactor_per_s": 11.5, "log10_rate_once_there_per_s": 2.0, "log10_rate_at_1_bar_per_s": -1.9, "its_range_over_the_methods": [-4.3, -1.5], "free_energy_of_reaction_eV": 1.72}, "900 °C": {"log10_prefactor_per_s": 11.6, "log10_rate_once_there_per_s": 6.2, "log10_rate_at_1_bar_per_s": 1.1, "its_range_over_the_methods": [-0.2, 1.4], "free_energy_of_reaction_eV": 2.47}}}}, {"cell": 3, "atoms_M_and_X": [30, 49], "chosen_for": "being typical", "outcome": "The path has one saddle. The barrier counts from another minimum of the molecule's, which lies 0.70 eV under the path's start. M and X stay bonded in the products.", "over_the_free_gas_and_the_bare_film_eV": {"before the top": {"r²SCAN+rVV10": -0.46, "r²SCAN": -0.21, "rev-vdW-DF2": -0.47, "PBE0-D3(BJ)": -0.52}, "top": {"r²SCAN+rVV10": 1.47, "r²SCAN": 1.79, "rev-vdW-DF2": 1.51, "PBE0-D3(BJ)": 1.44}, "products": {"r²SCAN+rVV10": 0.86, "r²SCAN": 1.17, "rev-vdW-DF2": 0.86, "PBE0-D3(BJ)": 0.82}}, "barrier_eV": {"r²SCAN+rVV10": 1.93, "r²SCAN": 2.01, "rev-vdW-DF2": 1.98, "PBE0-D3(BJ)": 1.97}, "r²SCAN+rVV10": {"zero-point_energies_to_add_eV": {"before the top": 0.05, "top": 0.12, "products": 0.15}, "top's_imaginary_wavenumber_with_the_rest_of_the_film_held_per_cm": 235, "bare_film": {"M's_neighbours_Å": "O 1.61, O 1.61, O 1.62, O 1.63", "X's_neighbours_Å": "Si 1.62, Si 1.63", "angles_at_X_from_M_degrees": [144], "distances_Å": {"M–X": 1.62}, "Bader_charges": {"M": 3.27, "X": -1.64}, "gap_at_Γ_eV": {"r²SCAN+rVV10": 5.35, "PBE0-D3(BJ)": 7.01}}, "before the top": {"distances_Å": {"M–X": 1.62, "M–Y": 6.45, "Y–H": 1.45, "X–H": 6.49}, "Bader_charges": {"M": 3.27, "X": -1.64, "Y": -0.24, "H": 0.24}, "Y's_neighbours_Å": "H 1.45", "gap_at_Γ_eV": {"r²SCAN+rVV10": 5.32, "PBE0-D3(BJ)": 7.03}}, "top": {"distances_Å": {"M–X": 1.92, "M–Y": 2.47, "Y–H": 2.9, "X–H": 0.97}, "Bader_charges": {"M": 3.16, "X": -1.51, "Y": -0.69, "H": 0.66}, "gap_at_Γ_eV": {"r²SCAN+rVV10": 4.78, "PBE0-D3(BJ)": 6.39}}, "products": {"distances_Å": {"M–X": 2.03, "M–Y": 2.3, "Y–H": 3.66, "X–H": 0.99}, "Bader_charges": {"M": 3.16, "X": -1.52, "Y": -0.7, "H": 0.68}, "Y's_neighbours_Å": "Si 2.30", "gap_at_Γ_eV": {"r²SCAN+rVV10": 5.32, "PBE0-D3(BJ)": 7.0}}, "atoms_about_M_at_the_top_Å": "Si(M) 0.00 0.00 0.00; O 0.21 0.48 -1.53; O -0.04 -1.63 0.24; O -1.60 0.23 0.33; O(X) 0.25 1.64 0.95; H(H) 0.33 1.41 1.89; Br(Y) 2.40 -0.13 0.57; H -0.32 -0.94 2.60; Si -0.18 -0.32 -2.91; Si 0.86 3.22 0.74; H 1.94 -2.29 2.32; O -0.02 3.91 -0.38; O 2.40 3.19 0.39; H -0.20 2.10 3.53; O 0.65 3.73 2.24; C -0.83 1.83 4.38; H 4.53 0.08 2.11", "rates": {"25 °C": {"log10_prefactor_per_s": 10.9, "log10_rate_once_there_per_s": -21.7, "log10_rate_at_1_bar_per_s": -22.0, "its_range_over_the_methods": [-27.2, -22.0], "free_energy_of_reaction_eV": 1.46}, "400 °C": {"log10_prefactor_per_s": 11.7, "log10_rate_once_there_per_s": -2.7, "log10_rate_at_1_bar_per_s": -6.6, "its_range_over_the_methods": [-9.1, -6.4], "free_energy_of_reaction_eV": 2.04}, "900 °C": {"log10_prefactor_per_s": 12.0, "log10_rate_once_there_per_s": 3.7, "log10_rate_at_1_bar_per_s": -1.3, "its_range_over_the_methods": [-2.7, -1.2], "free_energy_of_reaction_eV": 2.79}}}}], "run_times": ["r²SCAN+rVV10 relaxation of the film alone, in VASP, 3 runs (128 atoms): 240 to 320 s each on 16 vCPUs (AMD EPYC, Intel Xeon).", "a search for the reaction's paths with the learned potential PET-MAD and D3(BJ), 3 runs (130 atoms): 4,687 to 10,088 s each on 8 vCPUs (AMD EPYC, Intel Xeon).", "r²SCAN+rVV10 search for the saddle and its two sides, in VASP, with the learned potential PET-MAD choosing the steps, 6 runs (130 atoms): 1,374 to 6,567 s each on 16 vCPUs (AMD EPYC).", "r²SCAN+rVV10 relaxation of the products, in VASP, with the learned potential PET-MAD choosing the steps, 6 runs (130 atoms): 205 to 658 s each on 16 vCPUs (AMD EPYC, Intel Xeon).", "r²SCAN+rVV10 relaxation of the film once the gas is taken out, in VASP, with the learned potential PET-MAD choosing the steps, 6 runs (128 atoms): 256 to 458 s each on 16 vCPUs (AMD EPYC).", "a search for the molecule's other poses with the learned potential PET-MAD and D3(BJ), 6 runs (130 atoms): 58 to 144 s each on 4 vCPUs (AMD EPYC, Intel Xeon).", "r²SCAN+rVV10 relaxation of the intact molecule, in VASP, with the learned potential PET-MAD choosing the steps, 2 runs (130 atoms): 93 to 454 s each on 16 vCPUs (AMD EPYC).", "single points in r²SCAN+rVV10, then rev-vdW-DF2, then r²SCAN, then PBE0-D3(BJ), in VASP, 22 runs (2 to 130 atoms): 338 to 2,111 s each on 16 vCPUs (AMD EPYC, Intel Xeon).", "r²SCAN+rVV10 vibrations of the reacting atoms, by finite differences, in VASP, 24 runs (128 to 130 atoms): 554 to 2,323 s each on 16 vCPUs (AMD EPYC, Intel Xeon).", "r²SCAN+rVV10 single points with no spin, opposed spins and as a triplet, in VASP, 12 runs (130 atoms): 463 to 3,360 s each on 16 vCPUs (AMD EPYC, Intel Xeon).", "r²SCAN+rVV10 relaxation and vibrations of the free gas, in VASP (2 atoms): 370 s on 16 vCPUs (AMD EPYC)."]}